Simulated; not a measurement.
{"formula": "CaCo4O8", "space_group": "C2/m", "property": "Bader charges", "method": {"name": "r²SCAN+U (U = 2.3 eV on Co), with Bader's analysis of the density", "program": "our DFT code", "known_error": "In our tests on over 100 crystals, our DFT code's and VASP's mean charges of an element differed by 0.01 e in the median, and by about 0.3 e at most, in perchlorates, where our DFT code's match a calculation with all the electrons."}, "notes": ["Sites are numbered by element in the order of the structure's list, and are given only where an element's atoms differ by 0.05 e or more.", "A Bader charge is not an oxidation state: in a salt it's usually smaller, and in an alloy it also counts how the atoms share the space.", "Our own script averages the atoms' charges, and gives any maximum of the density on a bond between two like atoms of a non-metal or metalloid to those atoms.", "The remaining notes are on the crystal's structure and ground state.", "In our tests on oxides, the gap in r²SCAN with a U missed measured ones by 0.5 eV on average, and was about as often too wide as too narrow.", "r²SCAN+U can choose the wrong magnetic order, or give one to a crystal that really has none."], "values": {"mean_charges_e": {"Ca": 1.63, "Co": 1.57, "O": -0.99}, "charges_of_unlike_sites_e": {"O1": -1.0, "O2": -1.07, "O3": -1.06, "O4": -0.83}, "mean_basin_volumes_Å3": {"Ca": 11.9, "Co": 6.8, "O": 10.0}}, "structure": {"cell": {"a": 12.432, "b": 2.866, "c": 8.7, "beta": 129.83}, "sites": [["Ca", "2a", 0, 0, 0], ["Co", "4i", 0.1407, 0, 0.4677], ["Co", "4i", 0.3355, 0, 0.1786], ["O", "4i", 0.0456, 0, 0.7556], ["O", "4i", 0.299, 0, 0.9327], ["O", "4i", 0.3407, 0, 0.6614], ["O", "4i", 0.3701, 0, 0.4097]], "relaxed_in": "r²SCAN+U (U = 2.3 eV on Co)", "starting_structure": "a calculated one from the Alexandria database"}, "ground_state": {"method": "r²SCAN+U", "program": "our DFT code", "energy_above_hull_meV_per_atom": 79, "magnetic_order": "antiferromagnetic"}, "notes_on_the_results": {"notes": ["The remaining notes are on the crystal's structure and ground state.", "Another structure of this formula, one from the Materials Project in space group C2/m too but 25% larger in volume, lies 41 meV per atom below the crystal."]}, "run_times": {"this_property": ["Our DFT code, r²SCAN+U single point with Bader charges (13 atoms, 324 k-points, spin-polarised): 89 s on 16 vCPUs (Intel Xeon)."]}}